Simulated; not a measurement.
{"formula": "LiNiTc2O8", "space_group": "P-3m1", "property": "magnetic ground state among collinear orders", "method": {"name": "r²SCAN+U (U = 2.4 eV on Ni)", "program": "dft", "known_error": "On oxides and halides with a U in our tests, it told rightly whether a magnet has a net moment or is an antiferromagnet in 158 of 184, missed measured ordered moments by 0.3 μB on average, and gave an order to 10 of 11 that really have none. Its competing phases and elements may have used any of our builds. Put on one zero, their energies agreed within 0.13 meV per atom in nine of ten, but about one magnetic run in fifty ended in another state."}, "notes": ["The moments are spins alone, and a site's is that within a sphere whose radius is about 0.4 of its atom's shortest bond."], "caution": "Some of these results are doubtful; see the notes after them.", "values": {"magnetic_order": "ferromagnetic", "kind_of_order_is_decided_in_this_method": true, "net_moment_μB_per_formula_unit": 1.0, "magnetisation_T": 0.077, "site_moments_μB": {"Ni": 1.63, "Tc": -0.19}, "spin_polarisation_at_fermi_level_percent": -100, "whole_band_gap_of_the_insulating_spin_eV": 2.99}, "structure": {"cell": {"a": 5.729, "c": 5.359}, "sites": [["Li", "1a", 0, 0, 0], ["Ni", "1b", 0, 0, 0.5], ["Tc", "2d", "1/3", "2/3", 0.3392], ["O", "2d", "1/3", "2/3", 0.6548], ["O", "6i", 0.162, 0.838, 0.2548]], "relaxed_in": "r²SCAN+U (U = 2.4 eV on Ni)", "starting_structure": "a calculated one from the Alexandria database"}, "ground_state": {"method": "r²SCAN+U", "program": "dft", "energy_above_hull_meV_per_atom": 115}, "notes_on_the_results": {"notes": ["By their coarse meshes of k-points, the list's energies can be several meV off.", "The polarisation is averaged over about 0.1 eV, and is negative since it favours the minority spin.", "This is the lowest state found from 23 collinear starts. The list's distances and energies, per Ni, are from rougher runs with fewer k-points, on one structure close to the final one. With the two compared states relaxed and with the full k-points, the best other state lies 23 meV per Ni higher. The list leaves out further states, from +48 up.", "A distortion to a lower symmetry strains the crystal by up to 0.6% and shifts atoms by up to 0.02 Å, which is averaged out in the structure that is given.", "The electrons with a U may settle in several states, and this is the lowest that a search found in this cell.", "The ground state's Fermi level lies about 0.2 eV above a gap of about 2.5 eV, with 1 electron between them for every 12 atoms. It is a half-metal, with its gap in the majority spin.", "The crystal comes out as a metal with its U, which suits insulators: a U favours moments, and an order of charges or orbitals that would open a gap can be missed."]}}